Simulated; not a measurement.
{"material": "NbIr3", "space_group": "Pm-3m (221)", "method": "Plane-wave PAW DFT in our DFT code, on a perfect, fully ordered crystal, which may really be disordered, or stable only at another pressure or temperature. The main method, r²SCAN, relaxed it at 0 K within its space group, and searched its primitive cell for a lower electronic or magnetic state. Its Fermi surface is in r²SCAN, PBEsol, LAK (the meta-GGA of Lebeda, Aschebrock and Kümmel), HSE06 and r²SCAN with spin–orbit coupling, all from that structure and any moments, with no further search. Spin–orbit coupling is left out unless it's named. The interpolated bands were cut into sheets at a row of energies, for a thermal mean at 295 K, and Chambers's formula was summed over the electrons' semiclassical orbits on them, without magnetic breakdown. Except in any section on phonons, the scattering isn't calculated. Every state is assumed to have either the same mean free path λ or the same relaxation time, whose size then cancels from the weak-field Hall coefficient.", "definitions": "The Hall tensor R is that of E = (R B) × J, and is negative for electrons. Its mean is a third of its trace. The Hall density is 1/|eR|, from that mean, and counts the carriers only for a single round pocket. ρλ is the resistivity times an equal path, and its mean is that of the mean conductivity. The Hall mobility is the size of the mean R over the mean resistivity, so in an anisotropic metal it mixes directions. It's left out where the anisotropy is extreme, or puts it above the mobility for every choice of axes. The ballistic conductance is per area of the named plane. x lies along a, y in the plane of a and b, and z at right angles to both.", "tests": "Our tests, as shares of a Hall tensor's largest component (or of 0.5e-10 m³/C, if that is more), for assumed scattering: in the main method, finer meshes and sheets moved about 4,000 metals' tensors at 0 K by a median 0.3%, about one in 100 by over 10%, and the worst by 56%. Our own sum over the triangles stands in for the orbits where the usual sheets failed, where ρλ differs over tenfold between directions, or where the tensors at 0 and 295 K lie very far apart. In PBEsol, VASP with BoltzTraP2 repeated 131 cells of up to 8 atoms within a median 2.5% for equal paths and 5% for equal times, though a tenth were over about 20% off, and the worst 73%. The finer settings moved the mean transverse magnetoresistance at 100 T nm by a median 0.3% of itself and up to 20%, where it's over 0.001%. HSE06's k-mesh is twice as coarse as the others', and neither it nor the phonons' meshes were tested.", "lab_check": "Our Hall coefficients missed their lab check, which was fixed beforehand for equal paths. In 15 nonmagnetic compounds at room temperature, two of them silicides and none an aluminide, the main method's differed from the measured ones by a median 59%, with one sign wrong, and 5 of 14 elements' signs were wrong too. For equal times the compounds' differed by 57%, with no sign wrong. With the phonons' own scattering they differed by 39%, with no sign wrong, in the 14 that gave a value. Most of the measurements are of films or were read off figures, and three doubtful ones were left out. Other studies of three of our worst misses, which we looked for only afterwards, differ from those used by up to tenfold and lie nearer to ours, so these figures may overstate our errors up to twofold.", "series": ["The Ir–Nb system: Hall coefficients", "Crystals in Pm-3m with 3 Ir and 1 X in the primitive cell: Hall coefficients", "Crystals in Pm-3m with 1 Nb and 3 X in the primitive cell: Hall coefficients"], "doubts": ["Some of these results are doubtful; see the notes after them."], "with_the_phonons'_scattering": {"method": "The linearised Boltzmann equation was solved at 295 K, at each functional's own 0 K lattice and without spin–orbit coupling, with harmonic phonons and their couplings from density-functional perturbation theory. It leaves out thermal expansion, anharmonicity, defects and all other scattering. The mean free path is ρλ over the resistivity, averaged over three axes.", "by_method": {"r²SCAN": {"Hall_coefficient_1e-10_m3_C": 5.98, "resistivity_uohm_cm": 7.68, "mean_free_path_nm": 16.5, "Hall_mobility_cm2_V_s": 78.0, "cell_lengths_A": [3.9, 3.9, 3.9]}, "PBEsol": {"Hall_coefficient_1e-10_m3_C": 5.46, "resistivity_uohm_cm": 7.54, "mean_free_path_nm": 15.8, "Hall_mobility_cm2_V_s": 72.0, "cell_lengths_A": [3.881, 3.881, 3.881]}, "RPBE": {"Hall_coefficient_1e-10_m3_C": 5.87, "resistivity_uohm_cm": 8.6, "mean_free_path_nm": 14.5, "Hall_mobility_cm2_V_s": 68.0, "cell_lengths_A": [3.938, 3.938, 3.938]}}, "the_resistivity's_lab_check": "This method missed its lab check. At room temperature the main method differed from the measured phonon-limited resistivities of 10 compounds by a factor of 1.6 on average (7 too low). Studies of one compound can differ by 70%. It differed from 16 less certain values, most of which include defects' resistance, by a factor of 1.9 on average (15 too low)."}, "Hall_coefficient_at_295_K_for_assumed_scattering_1e-10_m3_C": {"r²SCAN": {"equal_mean_free_paths": 0.733, "equal_relaxation_times": 3.28}, "PBEsol": {"equal_mean_free_paths": 1.03, "equal_relaxation_times": 3.0}, "LAK": {"equal_mean_free_paths": 0.444, "equal_relaxation_times": 3.4}, "HSE06": {"equal_mean_free_paths": 0.55, "equal_relaxation_times": 3.76}, "r²SCAN with spin–orbit coupling": {"equal_mean_free_paths": 0.686, "equal_relaxation_times": 3.28}}, "its_mean_for_equal_paths": {"sign": "All 5 methods with a value have it positive, though they share that assumption.", "range_across_methods_1e-10_m3_C": 0.586, "as_percent_of_their_mean_size": 85.0}, "from_that_mean": {"r²SCAN": {"sign": "as of holes", "Hall_density_1e22_per_cm3": 8.51, "Hall_density_per_atom": 1.26, "Hall_mobility_for_each_nm_of_path_cm2_V_s": 0.58}, "PBEsol": {"sign": "as of holes", "Hall_density_1e22_per_cm3": 6.05, "Hall_density_per_atom": 0.897, "Hall_mobility_for_each_nm_of_path_cm2_V_s": 0.853}, "LAK": {"sign": "as of holes", "Hall_density_1e22_per_cm3": 14.0, "Hall_density_per_atom": 2.08, "Hall_mobility_for_each_nm_of_path_cm2_V_s": 0.33}, "HSE06": {"sign": "as of holes", "Hall_density_1e22_per_cm3": 11.4, "Hall_density_per_atom": 1.68, "Hall_mobility_for_each_nm_of_path_cm2_V_s": 0.387}, "r²SCAN with spin–orbit coupling": {"sign": "as of holes", "Hall_density_1e22_per_cm3": 9.09, "Hall_density_per_atom": 1.35, "Hall_mobility_for_each_nm_of_path_cm2_V_s": 0.515}}, "by_band_in_r²SCAN_for_equal_paths": {"about": "The bands near the Fermi level, upwards in energy, but for those with next to no part. Two that a screw axis sticks together on a face of the zone count as one.", "bands": [{"percent_of_the_conductivity": 6.3, "part_of_the_mean_Hall_coefficient_1e-10_m3_C": 0.491}, {"percent_of_the_conductivity": 7.7, "part_of_the_mean_Hall_coefficient_1e-10_m3_C": 0.677}, {"percent_of_the_conductivity": 16.5, "part_of_the_mean_Hall_coefficient_1e-10_m3_C": 0.941}, {"percent_of_the_conductivity": 20.7, "part_of_the_mean_Hall_coefficient_1e-10_m3_C": 1.12}, {"percent_of_the_conductivity": 48.8, "part_of_the_mean_Hall_coefficient_1e-10_m3_C": -2.5}]}, "magnetoresistance": {"about": "The rise of the resistivity in a field, in % and to no finer than 0.001, for equal paths. It depends only on the field times the path. A mean is over fields and currents along x, y and z. These values have no lab check.", "transverse_mean": {"r²SCAN": {"100 T nm": 0.41, "1000 T nm": 23.0}, "PBEsol": {"100 T nm": 0.51, "1000 T nm": 24.0}, "LAK": {"100 T nm": 0.37, "1000 T nm": 23.0}, "HSE06": {"100 T nm": 0.4, "1000 T nm": 23.0}, "r²SCAN with spin–orbit coupling": {"100 T nm": 0.38, "1000 T nm": 23.0}}, "longitudinal_mean": {"r²SCAN": {"100 T nm": 0.064, "1000 T nm": 1.2}, "PBEsol": {"100 T nm": 0.072, "1000 T nm": 1.4}, "LAK": {"100 T nm": 0.044, "1000 T nm": 1.1}, "HSE06": {"100 T nm": 0.065, "1000 T nm": 1.2}, "r²SCAN with spin–orbit coupling": {"100 T nm": 0.036, "1000 T nm": 1.0}}}, "Fermi_surface": {"r²SCAN": {"rho_lambda_1e-16_ohm_m2": 12.6, "mean_speed_1e5_m_s": 7.95, "ballistic_conductance_1e15_S_m2": {"(001)": 0.61, "(110)": 0.578, "(111)": 0.591}}, "PBEsol": {"rho_lambda_1e-16_ohm_m2": 12.1, "mean_speed_1e5_m_s": 7.5, "ballistic_conductance_1e15_S_m2": {"(001)": 0.637, "(110)": 0.603, "(111)": 0.618}}, "LAK": {"rho_lambda_1e-16_ohm_m2": 13.5, "mean_speed_1e5_m_s": 8.07, "ballistic_conductance_1e15_S_m2": {"(001)": 0.573, "(110)": 0.541, "(111)": 0.554}}, "HSE06": {"rho_lambda_1e-16_ohm_m2": 14.2, "mean_speed_1e5_m_s": 9.11, "ballistic_conductance_1e15_S_m2": {"(001)": 0.541, "(110)": 0.516, "(111)": 0.526}}, "r²SCAN with spin–orbit coupling": {"rho_lambda_1e-16_ohm_m2": 13.3, "mean_speed_1e5_m_s": 7.46, "ballistic_conductance_1e15_S_m2": {"(001)": 0.58, "(110)": 0.549, "(111)": 0.561}}}, "at_0_K": {"Hall_coefficient_1e-10_m3_C": {"r²SCAN": {"equal_mean_free_paths": 0.728, "equal_relaxation_times": 3.3}}, "largest_change_of_a_component_with_finer_meshes_and_sheets_in_r²SCAN": {"equal_mean_free_paths": {"1e-10_m3_C": 0.001, "percent_of_the_largest_component": 0.2}, "equal_relaxation_times": {"1e-10_m3_C": 0.006, "percent_of_the_largest_component": 0.2}}}, "copper_calculated_likewise": {"Hall_coefficient_at_295_K_1e-10_m3_C": {"with_the_phonons'_scattering": {"r²SCAN": -0.399, "PBEsol": -0.389, "RPBE": -0.477}, "equal_mean_free_paths": {"r²SCAN": -0.357, "PBEsol": -0.358, "LAK": -0.35, "HSE06": -0.375}, "equal_relaxation_times": {"r²SCAN": -0.452, "PBEsol": -0.453, "LAK": -0.444, "HSE06": -0.472}}, "transverse_magnetoresistance_at_100_T_nm_percent": {"r²SCAN": 0.027, "PBEsol": 0.027, "LAK": 0.027, "HSE06": 0.028}}, "structure_in_r²SCAN": {"conventional_cell": {"lengths_A": [3.8998, 3.8998, 3.8998], "angles_deg": [90.0, 90.0, 90.0]}, "primitive_vectors_A": [[3.8998, 0.0, 0.0], [0.0, 3.8998, 0.0], [0.0, 0.0, 3.8998]], "fractional_sites": [["Nb", 0.0, 0.0, 0.0], ["Ir", 0.0, 0.5, 0.5], ["Ir", 0.5, 0.0, 0.5], ["Ir", 0.5, 0.5, 0.0]]}, "notes_on_the_results": {"doubts": ["In r²SCAN its bands' parts of the mean Hall coefficient for equal paths nearly cancel, so unequal scattering could change even its sign."]}, "run_times": ["r²SCAN relaxation of the crystal, with a search for lower electronic states, in our DFT code (4 atoms): 41 s on 32 vCPUs (AMD EPYC 9755).", "r²SCAN Fermi sheets at 295 K, with their orbits in a magnetic field, in our DFT code (4 atoms): 83 s on 16 vCPUs (Intel Xeon).", "r²SCAN Fermi sheets at 0 K, with their orbits in a magnetic field, in our DFT code, 2 runs (4 atoms): 19 to 23 s each on 16 vCPUs (AMD EPYC, Intel Xeon).", "PBEsol Fermi sheets at 295 K, with their orbits in a magnetic field, in our DFT code (4 atoms): 52 s on 16 vCPUs (Intel Xeon).", "LAK Fermi sheets at 295 K, with their orbits in a magnetic field, in our DFT code (4 atoms): 21 s on 16 vCPUs (AMD EPYC).", "HSE06 Fermi sheets at 295 K, with their orbits in a magnetic field, in our DFT code (4 atoms): 29 s on 16 vCPUs (AMD EPYC).", "r²SCAN with spin–orbit coupling Fermi sheets at 295 K, with their orbits in a magnetic field, in our DFT code (4 atoms): 43 s on 16 vCPUs (Intel Xeon).", "r²SCAN phonons and their Hall coefficient, in our DFT code (4 atoms): 777 s on 32 vCPUs (AMD EPYC 9755).", "PBEsol relaxation of the crystal, with a search for lower electronic states, in our DFT code (4 atoms): 23 s on 32 vCPUs (AMD EPYC 9755).", "PBEsol phonons and their Hall coefficient, in our DFT code (4 atoms): 567 s on 32 vCPUs (Intel Xeon).", "RPBE relaxation of the crystal, with a search for lower electronic states, in our DFT code (4 atoms): 21 s on 32 vCPUs (AMD EPYC 9755).", "RPBE phonons and their Hall coefficient, in our DFT code (4 atoms): 220 s on 32 vCPUs (AMD EPYC)."]}